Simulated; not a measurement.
{"step": "Ru(CH2CHCHCH2)(PhEt)* → Ru(CH2CHCHCH2)* + PhEt*", "abbreviations": {"PhEt": "ethylbenzene, C8H10"}, "face": "Ru(0001)", "about": "Part of a network of reactions for the thermal atomic layer deposition of Ru on itself. The slab was cut from the crystal at rev-vdW-DF2's lattice (a = 2.711, c = 4.276 Å), and is 6.4 Å thick, with its lowest 50% of atoms held. In rev-vdW-DF2's tests of this slab with Cl, CO and an adatom, a finer k-mesh than the energies' moved an energy of adsorption by up to 0.01 eV (0.5%), a wider cell (where the site was the same) by 0.01 eV (0.6%), and more held layers by 0.07 eV (3.3%), where the percentages are of those energies' mean size.", "method": "Plane-wave PAW DFT in our DFT code. rev-vdW-DF2 made the structures and vibrations, from starts that learned potentials proposed, and r²SCAN+rVV10, optB88-vdW and RPBE are single points on those structures. optB88-vdW is close kin to rev-vdW-DF2, so their agreement shows little, and RPBE has no dispersion, so it binds large fragments too weakly. A star marks what is adsorbed. Each fragment is alone in its cell on a clean face, where a film that grows is crowded and rough. Energies are electronic, with no zero-point energy unless they say so. The slab is Ru100, with its lowest 50 atoms held, in a cell of 1.59 nm² by 25 Å, with a dipole correction. Its k-mesh is 2×2 shifted for structures and 3×3 shifted for energies, which are extrapolated from a Gaussian smearing of 0.2 eV. Each energy had a search for lower electronic states. rev-vdW-DF2's also tested for a magnet, and the other methods have spin only where it found one. Wavenumbers are with the slab held still, so by the reduced mass the stretch of a bond to one of its atoms is too low, by up to about half where that atom is much the lighter. Reactants and products are each at their lowest found, and apart, from runs that aren't among those timed here. For a metal complex that any cycle doses, a whole silane, H2, O2, O3 and N2O, that is only among the forms in which it lands from the gas. Free molecules and solids were relaxed in rev-vdW-DF2 too, in cells and meshes of their own, and each method has one cutoff for them and the slab. Atoms count as bonded within 1.22 times the sum of their covalent radii plus 0.1 Å, and hollows of different stacking aren't told apart.", "search": "The learned potential PET-MAD began 32 scans, and refined the lowest, which it also tried at 24 other places. Another learned potential climbed from 32 copies of the lowest tops. DFT tried 3 of the lowest paths, and a lower one may exist. Moves between sites and conformers are taken to be faster than the step. One calculator jumped between all these structures, which is the likely cause of any warning on its trajectory's energy.", "known_errors": ["Against 15 barriers of small molecules on Ru, Rh, Ir and NiAl, derived from measurements (three are those of functionals that match molecular beams, one of them RPBE), the mean absolute error was 0.41 eV (46% of the mean size) in rev-vdW-DF2, 0.50 (55%) in r²SCAN+rVV10, 0.35 (39%) in optB88-vdW and 0.16 (18%) in RPBE. On average rev-vdW-DF2 put the 7 from the gas 0.56 eV (77%) too low, the 5 splittings on the surface 0.29 eV (31%) too low and the 3 recombinations 0.28 eV (22%) too high. In rev-vdW-DF2, 29 differences between them of over 0.2 eV (0.87 on average) were 58% off, and 86% had the right sign. So rev-vdW-DF2 missed our pass mark (0.2 eV and 25%, with differences under 50% off and 85% right in sign). RPBE met it. Trends between faces are barely tested. No measured case had a halogen, a precursor or a large ligand, or was on Mo or a silicide.", "In all 26 whole reactions that were checked against tabulated enthalpies (of metal halides, carbonyls and RuO₄), all four methods put the way from the gaseous precursor to the film too far uphill, by a mean 1.6 to 1.9 eV a molecule (47% to 57% of the mean size). Their spread doesn't show this error, and how it's shared among the steps is unknown.", "A random 162 steps were searched again on PET-MAD alone, about three times as hard and from another seed. In rev-vdW-DF2 its top was over 0.1 eV lower (about 14% of a typical barrier) in 24, and that much higher in 11. Only 10 of the lower ones were converged saddles that lead to the products, and those were at most 0.5 eV lower.", "As a test of the program alone, VASP made r²SCAN+rVV10 single points on the same structures for 1099 steps of smaller fragments without spin. Its barriers differed from our DFT code's by a mean 0.004 eV (0.6% of their mean size), and by at most 0.03."], "outcome": "The top is a saddle that was converged on DFT's forces, with a negative curvature along its mode. DFT relaxations from its two sides gave the structures before and after it. Those could stop at 0.05 eV/Å, so either may be a shelf and no true minimum.", "top_above_the_free_molecule_eV": {"rev-vdW-DF2": -3.27, "r²SCAN+rVV10": -3.81, "optB88-vdW": -3.15, "RPBE": -0.32, "range": "3.49 eV, 132% of their mean size (0.66 eV without RPBE)", "signs": "agree"}, "reaction_energy_eV": {"rev-vdW-DF2": -0.88, "r²SCAN+rVV10": -1.07, "optB88-vdW": -0.75, "RPBE": -0.75, "range": "0.32 eV, 37% of their mean size (0.32 eV without RPBE)", "signs": "agree"}, "in_rev-vdW-DF2": {"apart": {"Ru(CH2CHCHCH2)(PhEt)*": "Ru to 3 Ru; C to 1 Ru (×6)", "Ru(CH2CHCHCH2)*": "Ru to 3 Ru; C to 3 Ru", "PhEt*": "C to 1 Ru (×5)"}, "along_the_path": {"before": {"eV_against_the_top_on_the_structures_mesh": -0.11, "parting_Ru1–C22_Å": 2.44, "bonded": "Ru to 3 Ru; C to 1 Ru (×6)"}, "top": {"eV_against_the_top_on_the_structures_mesh": 0.0, "parting_Ru1–C22_Å": 2.66, "bonded": "Ru to 3 Ru; C to 1 Ru (×6)"}, "after": {"eV_against_the_top_on_the_structures_mesh": -0.22, "parting_Ru1–C22_Å": 3.08, "bonded": "Ru to 3 Ru; C to 1 Ru (×5)"}}, "at_the_top": {"bonds_to_the_slab_Å": {"Ru1–Ru(s)": [2.52, 2.55, 2.81], "C19–Ru(s)": [2.43], "C20–Ru(s)": [2.2], "C22–Ru(s)": [2.46], "C24–Ru(s)": [2.14], "C26–Ru(s)": [2.5], "C28–Ru(s)": [2.17]}, "own_bonds_Å": {"Ru1–C2": 2.17, "Ru1–C5": 2.16, "C2–C5": 1.43, "Ru1–C7": 2.19, "C5–C7": 1.42, "Ru1–C9": 2.21, "C7–C9": 1.42, "C12–C16": 1.52, "C16–C19": 1.51, "C19–C20": 1.43, "C20–C22": 1.47, "Ru1–H23": 1.89, "C22–C24": 1.45, "C24–C26": 1.44, "C19–C28": 1.46, "C26–C28": 1.44}, "bader_charge_e": -0.32, "bader_charges_e": {"Ru1": 0.32, "C2": -0.12, "C5": -0.1, "C7": -0.1, "C9": -0.13, "C12": 0.02, "C16": 0.03, "C19": -0.07, "C20": -0.1, "C22": -0.15, "C24": -0.11, "C26": -0.11, "C28": -0.11}, "work_function_eV": {"clean": 5.29, "with_it": 4.07}, "d_band_centre_of_the_bonded_atoms_when_clean_eV": -1.46, "largest_move_of_a_slab_atom_Å": 0.08, "wavenumbers_cm-1": "80i 42 56 68 80 94 111 113 124 148 181 225 244 256 269 296 320 341 378 403 425 455 469 493 501 531 610 619 681 717 733 752 760 773 815 835 839 853 885 891 917 928 930 932 971 989 1029 1031 1034 1045 1099 1119 1151 1185 1193 1198 1241 1262 1305 1333 1354 1355 1359 1390 1395 1412 1418 1431 1439 1445 1454 2457 2525 2796 2905 2966 2968 2999 3014 3020 3047 3048 3063 3068 3073 3088 3093", "structure_Å": "Ru1 0.00 0.00 2.11; C2 1.61 -1.12 3.04; H3 2.64 -0.79 2.86; H4 1.47 -2.19 2.89; C5 0.86 -0.42 4.04; H6 1.30 0.39 4.63; C7 -0.53 -0.68 4.12; H8 -1.15 -0.04 4.75; C9 -1.13 -1.57 3.18; H10 -2.22 -1.61 3.13; H11 -0.65 -2.52 2.92; C12 -1.04 6.16 3.18; H13 -0.32 6.05 2.34; H14 -1.02 7.22 3.46; H15 -0.65 5.57 4.02; C16 -2.44 5.73 2.79; H17 -3.11 5.82 3.67; H18 -2.88 6.51 2.09; C19 -2.61 4.34 2.24; C20 -1.54 3.41 2.19; H21 -0.56 3.70 2.59; C22 -1.79 1.96 2.11; H23 -1.07 1.40 2.78; C24 -3.16 1.50 2.18; H25 -3.37 0.51 2.59; C26 -4.24 2.45 2.10; H27 -5.24 2.09 2.37; C28 -3.99 3.87 2.17; H29 -4.76 4.50 2.62; Ru(s) -1.67 -0.89 0.03; Ru(s) -0.31 1.49 0.06; Ru(s) 1.08 -0.87 0.01; Ru(s) -1.64 3.90 0.05; Ru(s) -3.04 1.46 0.04; Ru(s) -4.41 3.85 0.03"}}, "notes": ["Whatever has over nine atoms other than H is in a wider cell than the rest. Each energy is taken against its own cell's clean slab."], "doubts": ["Some of these results are doubtful; see the notes after them."], "notes_on_the_results": {"doubts": ["Ru(CH2CHCHCH2)(PhEt)* is 0.16 eV higher in rev-vdW-DF2 in the lowest pose found with no bond past the usual limit."]}, "run_times": ["a search for a fragment's poses with the learned potential PET-MAD (129 atoms): 1,349 s on 16 vCPUs (AMD EPYC).", "a search for a step's saddles with the learned potential PET-MAD (129 atoms): 3,112 s on 16 vCPUs (AMD EPYC).", "rev-vdW-DF2 search for a saddle and its ends in our DFT code, with the learned potential PET-MAD choosing the steps, 2 runs (129 atoms): 981 to 2,232 s each on 16 vCPUs (AMD EPYC).", "rev-vdW-DF2 relaxation of a slab in our DFT code (100 atoms): 82 s on 16 vCPUs (AMD EPYC).", "rev-vdW-DF2 single point on a slab in our DFT code, with a search for lower electronic states, 3 runs (100 to 129 atoms): 47 to 871 s each on 16 vCPUs (AMD EPYC).", "r²SCAN+rVV10 single point on a slab in our DFT code, with a search for lower electronic states, 2 runs (100 to 129 atoms): 266 to 532 s each on 16 vCPUs (AMD EPYC).", "optB88-vdW single point on a slab in our DFT code, with a search for lower electronic states, 2 runs (100 to 129 atoms): 78 to 143 s each on 16 vCPUs (AMD EPYC).", "RPBE single point on a slab in our DFT code, with a search for lower electronic states, 2 runs (100 to 129 atoms): 54 to 102 s each on 16 vCPUs (AMD EPYC).", "searches for saddles and their ends with a learned potential, and not DFT (129 atoms): 33 s on one shared H100.", "rev-vdW-DF2 force constants of an adsorbate by finite differences in our DFT code, 5 runs (129 atoms): 1,247 to 1,834 s each on 16 vCPUs (AMD EPYC)."]}